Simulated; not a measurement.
{"formula": "Ni8ZnGe2", "space_group": "C2/m", "property": "optical response and colour of a metal", "method": {"name": "r²SCAN", "program": "dft", "known_error": "In our tests on 21 metals, its reflectance near 633 nm missed the measured one by 4 percentage points in the median, but by 19 to 28 in copper, TiN and AuAl₂, and in an earlier test by 38 in VN."}, "notes": ["The spectrum is that of independent particles, without local fields or spin–orbit coupling. The free electrons' damping isn't calculated, but taken as 0.1 eV. The transitions between bands are smeared by 0.1 eV, and their lifetimes, which would smooth peaks and dips, are left out.", "A reflectance is a flat surface's at normal incidence, and the colour is that of its mirror reflection in daylight. They and ε are means over polarisations. The film is free-standing and has that mean ε, and the sunlight is AM1.5G. The sphere is far smaller than the wavelength, and a value for a range is a mean over photon energy.", "The lowest plasmon is taken as the first energy at which ε₁ rises through zero with an ε₂ under 2, or under 5 if that zero is sharp. The strongest peak of energy loss can lie far higher. Over 8 eV ε₁ often grazes zero, so the plasmon can be many eV wide, and another zero could have counted. Its energy hasn't been tested against measurement."], "structure": {"cell": {"a": 12.72, "b": 3.618, "c": 5.686, "beta": 109.02}, "sites": [["Ni", "4i", 0.0921, 0, 0.4641], ["Ni", "4i", 0.1758, 0, 0.9187], ["Ni", "4i", 0.3507, 0, 0.7841], ["Ni", "4i", 0.4626, 0, 0.271], ["Zn", "2a", 0, 0, 0], ["Ge", "4i", 0.2865, 0, 0.3316]], "relaxed_in": "r²SCAN", "starting_structure": "a calculated one from the Alexandria database"}, "values": {"unscreened_plasma_energy_of_free_electrons_eV": 3.86, "least_unscreened_plasma_energy_over_polarisations_eV": 3.65, "polarisation_of_plasmon_and_onset": "in the direction in which the crystal conducts best", "lowest_plasmon_eV": 17.68, "interband_onset_eV": null, "reflectance_percent": {"450 nm": 49, "550 nm": 56, "633 nm": 61, "650 nm": 62}, "permittivity_at_633_nm": {"ε1": -7.8, "ε2": 16}, "interband_ε2": {"0.5 eV": 91, "0.75 eV": 57, "1 eV": 39, "1.25 eV": 32, "1.5 eV": 25, "2 eV": 15, "3 eV": 9.3, "5 eV": 8.5}, "plasmonic_quality_−ε1/ε2_at_633_nm": 0.48, "colour_CIELAB": {"L*": 80, "a*": 2, "b*": 7, "C*": 8}, "sunlight_absorbed_by_an_opaque_piece_percent": 37, "daylight_through_a_10_nm_film_percent": 30, "width_of_hyperbolic_range_eV": 0.0, "absorption_of_a_small_sphere_in_water_um2_per_um3": {"400 to 700 nm": 21, "700 to 1350 nm": 4.7}, "mean_interband_ε2_from_800_to_2500_nm": 44}, "ground_state": {"method": "r²SCAN", "program": "dft", "energy_above_hull_meV_per_atom": 80, "magnetic_order": "none"}, "notes_on_the_results": {"notes": ["The free electrons' plasma energy is 3.86 eV (4.1 at 15° from a, 3.8 at 34° from c and 3.6 along b). The plasmon is given for light polarised in the direction in which the crystal conducts best. That polarisation's ε₁ first rises through zero at 3.44 eV, but with an ε₂ of 8.1 that is too damped to count as a plasmon. The lowest zero that is sharp, or has little loss, is the plasmon at 17.68 eV.", "Up to 8 eV, the mean ε₂ of the transitions between bands has a local peak of 9.5 at 5.6 eV. For light polarised in the direction in which the crystal conducts best, the ε₂ of the transitions between bands is already over 1 at 0.3 eV, the lowest energy that is looked at, so no onset is given. A clear window, in which it stays under 1 just above the plasmon, is looked for only where the plasmon lies under 5 eV.", "At 633 nm, depending on the polarisation, the reflectance runs from 59 to 64%, a contrast of 5 points.", "The absorption of a small sphere of it in water has no strong, clear peak between 0.5 and 5 eV, but rises to 44 μm² per μm³ by 5 eV. The sphere's plasmon needs ε₁ near −3.5 and a small ε₂.", "From 5.26 eV to 5.90 eV, ε₁ is negative for one polarisation and positive for another, and that is the widest of several such stretches. But to count as hyperbolic it has to be larger in size than ε₂ in both, and no such range is 0.05 eV wide. Within that stretch it comes nearest at 5.67 eV, where ε is −0.74 + 8.4i nearly perpendicular to the bc plane and 0.81 + 9.2i along b."]}, "run_times": {"this_property": ["r²SCAN single point with independent-particle optics (11 atoms, 512 k-points, 256-point k-mesh for the optics, 176 bands, k·p interpolation between the k-points): 84 s on 16 vCPUs (Intel Xeon)."]}}